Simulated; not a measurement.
{"property": "core-level binding energies and their shifts (XPS)", "surface": "bare RuAl(110)", "species": "MgCp2 (bis(cyclopentadienyl)magnesium), adsorbed whole. Its Mg is bonded to 2 Al and 2 Ru of the surface; 4 of its C are each bonded to 1 Ru of the surface. Within the adsorbate 8 Mg–C bonds opened.", "structure_from": "r²SCAN+rVV10 in our DFT code relaxed it, after a search with a learned potential. It's the lowest structure found in which the adsorbate stays whole, but the search also met a lower product of a reaction. In that functional it lies at -2.15 eV from the clean slab and the free adsorbate.", "series": ["Core levels after adsorption of the compounds MCp2 on bare RuAl(110), changing the central atom M", "Core levels after adsorption of MgCp2 on bare silicides and aluminides, changing the compound"], "slab": "The slab was cut from the bulk crystal, with 4 atomic layers. The lowest 2 are held at the bulk's places. Here its cell has 32 Ru, 32 Al, Mg, 10 C and 10 H in all, on 1.00 nm², which makes 1.00 of the added species per nm².", "definition": "A binding energy is the energy that takes one electron out of that atom's core shell, with the other electrons relaxed and the nuclei held, as in the main line of an X-ray photoelectron spectrum (XPS). It counts from the Fermi level. For a shift from a gas, the clean face's work function is added. A shift is this line less the other, so that a positive one is a higher binding energy. Its initial-state part is the change in the depth of the shell's Kohn–Sham level without a hole, and its final-state part is the rest, which is negative where the hole is better screened. Satellites, multiplets and vibrations are left out.", "method": "Plane-wave PAW DFT in VASP 6.6.1, in r²SCAN, RPBE and PBEsol, all on that one structure, with a cutoff of 450 eV, real-space projectors, Gaussian smearing of 0.15 eV, a Γ-centred 3×3 mesh, and the Coulomb kernel cut off across the vacuum. The PAW files are Ru, Al_GW, Mg_GW, C and H. Each energy is the difference of two self-consistent total energies, with and without the hole (ΔSCF). The hole is spherical and has no spin, and the rest of the core is frozen. The runs have no spin. The electron goes to the Fermi level. Our own classical correction, for a charge and its mirror image with the calculated dipole, takes out the repulsion of the hole's periodic images. Charges are Bader's, from critic2, and count the hole's own. They're only a rough guide to a shift, since a hole makes its atom's basin swell, and the border between two atoms of one element moves easily. So a species' gain of Bader electrons overstates what the hole draws from the slab, most of all where its atom is bonded to the surface. A bond here is a distance within about 0.4 Å of the sum of two covalent radii.", "scale": "The calculation gives only differences, so each functional is made to match one measured line of each element, which no shift depends on: Mg 2p3/2 at 49.5 eV from the Fermi level in magnesium (as given by the X-Ray Data Booklet); C 1s at 290.84 eV in CH4 gas (as given by Wang and Chong, 2025); Ru 3d5/2 at 280 eV from the Fermi level in ruthenium (as given by the X-Ray Data Booklet); Al 2p3/2 at 72.7 eV from the Fermi level in aluminium (as given by Preobrajenski et al., 2021).", "known_errors": "Our lab check was on faces of metals, clean and with atoms or small molecules. r²SCAN missed 19 measured shifts of the substrate's own top atoms by 0.07 eV on average, or 20% of their mean size (RPBE by 0.06 eV and PBEsol by 0.06 eV), and by 0.1 at most, and had the right sign in 15 of the 15 of 0.2 eV or more. It missed 34 binding energies by 0.20 eV on average, or 0.05% (RPBE by 0.26 eV and PBEsol by 0.27 eV), and by 0.7 at most. In a change of those from one species or surface to another it missed by 0.29 eV, or 23% of the changes' mean size. That met our own marks. It had no case like this one, with such a species on this sort of substrate, so these values' errors may be larger. The scale of Mg, Ru and Al is set in a metallic crystal, and carries over to other materials less well. On such scales r²SCAN's binding energies of gases were off from measurements by -0.1 to +0.1 eV for Sn, -1.2 to -0.3 eV for Ti, -1.1 to -0.3 eV for Cr, +0.3 to +0.4 eV for Fe and +0.2 to +0.9 eV for Co (at most 0.3%), and no other element was tested. A distance between such a line and another element's has that error too, and shifts between like compounds should be surer. On the molecules by which we chose the PAW files, r²SCAN's shifts differed on average from those of all-electron PySCF, whose whole core relaxes, by 0.29 eV for Mg (12%; 4 molecules; 0.07 eV in the final-state part alone), 0.05 eV for C (1%; 10 molecules; 0.03 eV in the final-state part alone), 0.34 eV for Ru (5%; 3 molecules; 0.07 eV in the final-state part alone) and 0.15 eV for Al (6%; 6 molecules; 0.09 eV in the final-state part alone). In tests on Al, Cu or Ru, a line moved by 0.02 eV on average and 0.07 at most with the holes twice as far apart, at the same coverage (6 holes, in PBEsol); by 0.01 eV on average and 0.02 at most with a finer k-mesh (6 holes, in PBEsol); by 0.04 eV on average and 0.14 at most with a cutoff of 600 eV and exact projectors (6 holes, in r²SCAN). At the top of a tall species the holes' distance moved one by 0.11 eV. No thicker slab of a metal was tested. No shift of a surface species from a free molecule was checked against measurements, and such a one also has the error of the face's vacuum level. The lines are for this coverage, and include the field of the species in the other cells. In three PBEsol tests outside metals, a quarter of the coverage moved a line by 0.14 to 0.37 eV, or 14 to 27% of the species' change to the vacuum level. A line also depends on its structure: bonds 0.02 Å shorter moved one molecule's Hf 4f by 0.22 eV.", "doubts_on_the_structure": ["It counts as whole, but has 8 Mg–C bonds stretched by over 18%, and so has gone part of the way to a reaction."], "substrate": {"about": "Its own lines are of a hole in a supercell of 128 atoms of the bulk crystal, at the slab's calculated lattice. The scales' crystals have lattices of their own, so even a pure metal's line can differ a little from the one that sets its scale.", "binding_energy_eV": {"Ru 3d5/2": {"r²SCAN": 278.67, "RPBE": 278.71, "PBEsol": 278.68}, "Al 2p3/2": {"r²SCAN": 71.62, "RPBE": 71.71, "PBEsol": 71.67}}, "clean_face's_work_function_eV": {"r²SCAN": 4.75, "RPBE": 4.58, "PBEsol": 4.8}, "work_function_with_the_species_in_r²SCAN_eV": 3.91}, "lines": [{"line": "Mg 2p3/2", "atom": "Mg1", "which_is": "Mg in MgCp2, bonded to 2 C, and to 2 Ru and 2 Al of the surface", "atoms_like_it_with_itself": 1, "bond_lengths_ang": {"C": [2.4, 2.4], "surface Ru": [2.69, 2.7], "surface Al": [3.01, 3.01]}, "height_over_the_clean_face's_outermost_heavy_atom_ang": 2.2, "binding_energy_eV": {"r²SCAN": 49.85, "RPBE": 49.86, "PBEsol": 49.79}, "shifts": [{"from": "free MgCp2's Mg bonded to 10 C", "eV": {"r²SCAN": -2.07, "RPBE": -2.08, "PBEsol": -1.92}, "initial-state_part_in_r²SCAN_eV": 0.89, "final-state_part_in_r²SCAN_eV": -2.96}], "in_r²SCAN": {"bader_charge_without_and_with_the_hole_e": [1.5, 1.25], "species'_gain_of_bader_electrons_with_the_hole": 1.17, "correction_for_the_hole's_images_already_included_eV": 0.0}}, {"line": "C 1s", "atom": "C2", "which_is": "C in MgCp2, bonded to H and 2 C, and to Ru of the surface", "atoms_like_it_with_itself": 4, "bond_lengths_ang": {"H": [1.11], "C": [1.4, 1.44], "surface Ru": [2.42]}, "height_over_the_clean_face's_outermost_heavy_atom_ang": 2.4, "binding_energy_eV": {"r²SCAN": 283.93, "RPBE": 283.96, "PBEsol": 284.07}, "shifts": [{"from": "free MgCp2's C bonded to H, 2 C and Mg", "eV": {"r²SCAN": -1.3, "RPBE": -1.35, "PBEsol": -1.22}, "initial-state_part_in_r²SCAN_eV": 1.27, "final-state_part_in_r²SCAN_eV": -2.57}], "in_r²SCAN": {"bader_charge_without_and_with_the_hole_e": [-0.14, -1.24], "species'_gain_of_bader_electrons_with_the_hole": 0.65, "correction_for_the_hole's_images_already_included_eV": -0.01}}, {"line": "C 1s", "atom": "C3", "which_is": "C in MgCp2, bonded to H, 2 C and Mg", "atoms_like_it_with_itself": 2, "bond_lengths_ang": {"H": [1.09], "C": [1.42, 1.42], "Mg": [2.4]}, "height_over_the_clean_face's_outermost_heavy_atom_ang": 3.6, "binding_energy_eV": {"r²SCAN": 284.15, "RPBE": 284.15, "PBEsol": 284.25}, "shifts": [{"from": "free MgCp2's C bonded to H, 2 C and Mg", "eV": {"r²SCAN": -1.07, "RPBE": -1.17, "PBEsol": -1.04}, "initial-state_part_in_r²SCAN_eV": 1.23, "final-state_part_in_r²SCAN_eV": -2.3}], "in_r²SCAN": {"bader_charge_without_and_with_the_hole_e": [-0.27, -1.36], "species'_gain_of_bader_electrons_with_the_hole": 0.67, "correction_for_the_hole's_images_already_included_eV": -0.03}}, {"line": "C 1s", "atom": "C4", "which_is": "C in MgCp2, bonded to H and 2 C", "atoms_like_it_with_itself": 4, "bond_lengths_ang": {"H": [1.08], "C": [1.4, 1.42]}, "height_over_the_clean_face's_outermost_heavy_atom_ang": 3.1, "binding_energy_eV": {"r²SCAN": 283.77, "RPBE": 283.77, "PBEsol": 283.87}, "shifts": [{"from": "free MgCp2's C bonded to H, 2 C and Mg", "eV": {"r²SCAN": -1.45, "RPBE": -1.54, "PBEsol": -1.41}, "initial-state_part_in_r²SCAN_eV": 1.24, "final-state_part_in_r²SCAN_eV": -2.69}], "in_r²SCAN": {"bader_charge_without_and_with_the_hole_e": [-0.1, -1.26], "species'_gain_of_bader_electrons_with_the_hole": 0.68, "correction_for_the_hole's_images_already_included_eV": -0.02}}, {"line": "Ru 3d5/2", "atom": "Ru5", "which_is": "surface Ru bonded to 6 Al and 4 Ru, and to C of the species", "atoms_like_it_with_itself": 4, "bond_lengths_ang": {"Al": [2.56, 2.57, 2.58, 2.6, 2.61, 2.64], "Ru": [2.83, 3.03, 3.03, 3.12], "species C": [2.43]}, "height_over_the_clean_face's_outermost_heavy_atom_ang": 0.1, "binding_energy_eV": {"r²SCAN": 278.62, "RPBE": 278.66, "PBEsol": 278.66}, "shifts": [{"from": "the substrate's own line", "eV": {"r²SCAN": -0.05, "RPBE": -0.04, "PBEsol": -0.03}, "initial-state_part_in_r²SCAN_eV": 0.04, "final-state_part_in_r²SCAN_eV": -0.09}], "in_r²SCAN": {"bader_charge_without_and_with_the_hole_e": [-1.62, -1.47], "correction_for_the_hole's_images_already_included_eV": 0.0}}, {"line": "Al 2p3/2", "atom": "Al6", "which_is": "surface Al bonded to 6 Ru and 4 Al, and to Mg of the species", "atoms_like_it_with_itself": 2, "bond_lengths_ang": {"Ru": [2.52, 2.52, 2.57, 2.57, 2.59, 2.6], "Al": [2.88, 2.96, 2.98, 3.0], "species Mg": [3.01]}, "height_over_the_clean_face's_outermost_heavy_atom_ang": -0.1, "binding_energy_eV": {"r²SCAN": 71.84, "RPBE": 71.95, "PBEsol": 71.93}, "shifts": [{"from": "the substrate's own line", "eV": {"r²SCAN": 0.22, "RPBE": 0.24, "PBEsol": 0.26}, "initial-state_part_in_r²SCAN_eV": 0.43, "final-state_part_in_r²SCAN_eV": -0.21}], "in_r²SCAN": {"bader_charge_without_and_with_the_hole_e": [1.75, 0.3], "correction_for_the_hole's_images_already_included_eV": 0.0}}, {"line": "Ru 3d5/2", "atom": "Ru7", "which_is": "surface Ru bonded to 6 Al and 4 Ru, and to Mg of the species", "atoms_like_it_with_itself": 2, "bond_lengths_ang": {"Al": [2.54, 2.57, 2.57, 2.6, 2.6, 2.6], "Ru": [2.83, 2.96, 2.96, 3.14], "species Mg": [2.69]}, "height_over_the_clean_face's_outermost_heavy_atom_ang": 0.0, "binding_energy_eV": {"r²SCAN": 278.55, "RPBE": 278.59, "PBEsol": 278.57}, "shifts": [{"from": "the substrate's own line", "eV": {"r²SCAN": -0.11, "RPBE": -0.12, "PBEsol": -0.11}, "initial-state_part_in_r²SCAN_eV": -0.03, "final-state_part_in_r²SCAN_eV": -0.08}], "in_r²SCAN": {"bader_charge_without_and_with_the_hole_e": [-2.09, -1.88], "correction_for_the_hole's_images_already_included_eV": 0.0}}], "agreement_of_the_functionals": {"shifts_whose_sign_they_agree_on": 6, "shifts_whose_sign_they_disagree_on": 0, "other_shifts_within_0.1_eV_of_zero_in_one_or_more": 1, "their_mean_span": "0.09 eV, or 10% of the shifts' mean size"}, "clean_face's_top_atoms'_binding_energies_in_r²SCAN_eV": ["Ru bonded to 6 Al and 4 Ru, 0.0 Å deep: 278.53", "Al bonded to 6 Ru and 4 Al, 0.0 Å deep: 71.71", "Al bonded to 8 Ru and 6 Al, 2.1 Å deep: 71.68", "Ru bonded to 8 Al and 6 Ru, 2.1 Å deep: 278.81"], "structure": {"about": "In Å, with z along the outward normal. The atoms with lines are numbered, and the rest of the species and the slab's nearest atoms follow.", "cell_ang": [[11.907, 0.0, 0.0], [-5.954, 8.42, 0.0], [0.0, 0.0, 21.0]], "atoms": ["Mg1 0.00 0.00 0.00", "C2 0.72 -3.77 0.23", "C3 -0.01 1.94 1.41", "C4 1.14 2.65 0.97", "Ru5 1.41 4.20 -2.05", "Al6 -0.01 2.03 -2.22", "Ru7 1.56 0.00 -2.19", "C 0.02 -1.94 1.41", "C 1.16 -2.66 0.97", "C -0.72 -3.76 0.23", "C -1.14 -2.64 0.97", "H 0.03 -1.19 2.20", "H 2.19 -2.41 1.17", "H 1.35 -4.66 0.04", "H -1.37 -4.63 0.03", "H -2.17 -2.37 1.18", "C 0.71 3.76 0.23", "C -0.73 3.76 0.23", "C -1.16 2.64 0.96", "H 2.17 2.40 1.18", "H 1.35 4.65 0.04", "H -1.37 4.64 0.03", "H -2.19 2.38 1.17", "H -0.01 1.19 2.20", "Ru -1.43 -4.20 -2.05", "Ru -1.43 4.19 -2.05", "Ru 1.41 -4.19 -2.05", "Ru -1.50 2.12 -4.25", "Ru 1.48 2.12 -4.25", "Al 2.98 0.00 -4.30", "Al 2.97 2.18 -2.15", "Ru -1.58 0.00 -2.19", "Al -0.01 -2.03 -2.22", "Al 2.96 6.24 -2.15", "Al -0.01 4.21 -4.21", "Al -0.01 0.00 -4.26", "Al 2.98 -2.17 -2.16", "Al -0.02 6.38 -2.18", "Al 2.97 4.21 -4.19", "Ru 4.39 0.01 -2.17", "Ru 1.48 -2.12 -4.25", "Al -3.00 2.17 -2.16", "Ru 1.48 6.30 -4.24", "Al 5.95 2.04 -2.18"]}, "run_times": ["the ground state of a slab in VASP, in PBEsol and then RPBE and then r²SCAN (85 atoms): 1,289 s on 16 vCPUs (AMD EPYC).", "a core hole of a slab in VASP, in PBEsol and then RPBE and then r²SCAN, 7 runs (85 atoms): 781 to 1,647 s each on 16 vCPUs (AMD EPYC, Intel Xeon)."]}